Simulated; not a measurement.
{"material": "amorphous Sc₀.₆Al₀.₄O₁.₅ on Si", "family": "amorphous insulators on silicon, germanium and other cubic channels", "design": {"channel": "Si", "host": "Sc", "guest": "Al", "share": 0.4, "nitrogen": 0}, "what": "band alignment of amorphous Sc₀.₆Al₀.₄O₁.₅ and Si(001), as the mean of 10 stacks", "method": "A stack is periodic, with two abrupt interfaces on Si(001), and has no native oxide, interlayer or hydrogen. No fixed charge is added. The insulator has just enough extra anions to take the electrons of the faces' cut bonds. The insulator was melted and quenched between the faces by the learned potential PET-MAD, with every mass set to 25 u, under restraints that keep the channel whole, its back bonds free of anions, the anions apart and the film unpolarised. Then r²SCAN relaxed it for up to about eight steps at one k-point, with the channel's inner planes held, and lined up the two sides by the potentials at their atoms. The insulator's edges are medians over 6 cells of the glass alone, which PET-MAD quenched and r²SCAN relaxed. They are from PBE0 with 1/ε∞ of exact exchange, in one snapshot of PET-MAD's zero-point and 300 K vibrations. The channel's edges are HSE06's at r²SCAN's lattice, with the valence edge raised as spin–orbit coupling raises r²SCAN's. The code is our DFT code, but for the channel's lattice and spin–orbit shift and the glass's ε∞, which are VASP's. VASP is version 6.6.1, in our patched build r9 for the channel, and our patched build r10 for the permittivity. Stacks and cells of the glass are tested by their structures, with limits of our own, and those that fail are left out of the means. A stack fails if no chain of bonds leads through its insulator, if it holds a molecule of N₂, or if it partly crystallised. A cell of the glass fails for either of the last two reasons, and also counts as partly crystallised if neighbouring cations' bond-order vectors q₆ overlap by over 0.5 on average. One with a bond between two anions is also run in r²SCAN on 2×2×2 k-points, and fails unless it has a gap of at least 0.5 eV there. Any that fail several tests are counted under only one. The method's own check against measurements was made without these tests. In 1 of the 6 cells of the glass that count, the conduction edge passes over a different number of empty levels in the snapshot than at rest, so its shift with the vibrations is partly a change of level. PET-MAD gives forces in two ways, as the gradient of its energy and by a quicker direct prediction, which needn't agree with it. The glass alone was quenched with the gradient. The stacks, and the glasses in the method's own check against measurements, were quenched with the direct forces. On average, the middles of the stacks' films are 91% as dense as the glass. In 1 of the 10 stacks that count, the potential bends inside the channel as if that had lost electrons to the film. The optical permittivity is from r²SCAN in VASP.", "check_against_measurements": {"summary": "This method failed its check, against internal photoemission from one group on 12 channels and photoemission from seven groups on silicon. Between channels, a change in the insulator's conduction edge over the channel's valence edge was 0.68 eV off (root mean square), where 0.5 was allowed and predicting no change gives 0.70. A change of insulator was 0.69 eV off for electrons, against 0.64, and 0.87 for holes, against 0.92. Without silica, both were about twice as far off as predicting no change. Against internal photoemission, the conduction edges of insulators other than silica lay 0.5 eV too low on silicon, on average, and 0.5 eV too high on germanium. Barriers for holes were 0.7 eV too high on average, and Al₂O₃'s and HfO₂'s on silicon 0.9 to 2.3 eV too high. Nine of the alloy channels weren't compared, SiGe among them. The channel's gap, which the barrier for electrons subtracts, is unchecked, as are the density, the permittivity and the bonds.", "properties": {}}, "caveats": ["The potential feels no long-range field, and it sets where the ions near the interface end up, and so the interface's dipole. Melting eight pairs again in r²SCAN moved their mean barriers by up to 0.7 eV, and the standard errors leave that out.", "A stack has a gap if r²SCAN gives it over 0.3 eV at its one k-point. The others are averaged in, and the mean is unsound if they are the majority.", "By our own rule, a cell is partly crystallised if its cations' strongest Bragg peak is over half a perfect crystal's. Glassy ones have 0.15 to 0.4 of it, and some lie between.", "The hybrid's gaps of these glasses can miss those of real films by about 2 eV either way. Silica's is 9.9 eV against a measured 8.9 (Afanas'ev and Stesmans, 2000)."], "against_photoemission": "This very pair wasn't compared. In the check's Sc₂O₃ on Si, the insulator's conduction edge over the channel's valence edge is 0.33 eV below one group's measured value, and the barrier for holes is 0.51 eV above what follows from that group's gap of the insulator. This design may miss by another amount.", "percent_of_stacks_with_a_gap": 100.0, "channel_gap_ev": 1.117, "values": {"electron_barrier_ev": 1.582, "hole_barrier_ev": 3.693, "insulator_gap_ev": 6.392, "density_g_cm3": 3.443, "optical_permittivity": 3.622}, "standard_errors_of_sampling": {"electron_barrier_ev": 0.132, "hole_barrier_ev": 0.133, "insulator_gap_ev": 0.063, "density_g_cm3": 0.029, "optical_permittivity": 0.036}, "standard_deviation_between_stacks_ev": 0.392, "with_the_glass_edges_from": {"r2scan": {"electron_barrier_ev": 0.786, "hole_barrier_ev": 2.579}, "hse06": {"electron_barrier_ev": 1.238, "hole_barrier_ev": 3.3}, "dielectric_dependent_pbe0_at_rest": {"electron_barrier_ev": 1.725, "hole_barrier_ev": 3.856}}, "tests_of_the_structures": {"stacks": {"calculated": 10, "passed": 10}, "cells_of_the_glass": {"calculated": 6, "passed": 6}}, "definitions": "The barrier for holes is the channel's valence edge less the insulator's, and that for electrons is the insulator's conduction edge less the channel's. By our own rule, the glass's valence edge passes over one filled level for every 20 anions, which in oxides usually puts it 0.2 to 0.7 eV under the highest, and with nitrogen can put it further. Its conduction edge passes over up to as many empty levels that are spread over fewer than ten atoms.", "run_times": ["r²SCAN and HSE06 on the channel's crystal in our DFT code (8 atoms): 26 s on 16 vCPUs (Intel Xeon).", "melt and quench of the insulator on the channel with PET-MAD, 10 runs (229 atoms): 673 to 4,716 s each on 16 vCPUs (AMD EPYC, Intel Xeon).", "r²SCAN relaxation of the stack in our DFT code, 10 runs (229 atoms): 93 to 217 s each on 16 vCPUs (AMD EPYC).", "melt, quench and vibrations of the glass with PET-MAD, on its energy's gradient, 6 runs (115 atoms): 2,485 to 3,586 s each on 4 vCPUs (AMD EPYC, Intel Xeon).", "r²SCAN relaxation of the glass in our DFT code, 6 runs (115 atoms): 96 to 172 s each on 16 vCPUs (AMD EPYC, Intel Xeon).", "levels of the glass in our DFT code, once with HSE06 and twice with dielectric-dependent PBE0, 6 runs (115 atoms): 283 to 730 s each on 16 vCPUs (AMD EPYC, Intel Xeon)."]}